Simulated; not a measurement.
{"property": "migration barrier, by several methods", "host": "Si3N4", "host_structure": "β-phase", "defect": "interstitial C", "charge": -2, "unpaired_electrons": 0, "definition": "The highest point of the lowest path that was found on which the guest can travel without end in at least one direction, counted from the defect's lowest form (a form is a relaxed local minimum), at a fixed charge and spin. As for diffusion in equilibrium, the path needn't pass through that form, though a guest that starts there has to get out of it first. The guest may take a host atom's site while that atom stays beside it (within 3.3 Å for the lowest form, unless the path has a lower one, and about 4.3 Å on the way, or 0.3 Å more in the larger cell). It leaves out the energy to form the defect, and any trapping at others. That path is r²SCAN's, for travel along [0 0 1]. A rough first look in r²SCAN tried the charges +4, +2, 0 and −2. This one was taken as the lowest of those over part of the gap. It needn't be the stable one at a given Fermi level.", "in_every_method": "The structures are r²SCAN's, in fixed supercells on the host's r²SCAN lattice, and the other methods' values are at those. A method shares the doubts of those that it builds on. There is no zero-point, thermal or spin–orbit term, and the two functionals have no added dispersion term. The values are for supercells with no spin polarisation, and a state with opposite moments on two parts of the defect can be lower. A charged cell has a uniform background, and no correction, which would nearly cancel in a barrier.", "check_against_measurements": "Only the two functionals were set against measurements of anything like this defect. The search can miss a lower form or path, which no later method would mend, and a measured barrier can include trapping or be along a harder direction.", "methods": [{"method": "r²SCAN", "program": "dft", "how": "Plane-wave PAW DFT, on the host's r²SCAN lattice, with the supercell fixed and all atoms free. Forms were relaxed from many starts and joined by climbing-image elastic bands, in r²SCAN at 420 eV, in 126 sites with one mean-value k-point. The search then went on from its low forms and hops in 280 sites with the Γ point. In all it took 223 relaxations and 202 bands in r²SCAN. r²SCAN's barrier is from single points on the deciding structures, at 520 eV with one mean-value k-point. Those runs were made earlier, and aren't among the times below.", "known_error": "It missed 10 loosely measured barriers of interstitials, most in nitrides, by 0.43 eV on average (at worst 1.15 too low).", "barrier_eV": 1.68}, {"method": "HSE06", "program": "dft", "how": "r²SCAN's value, plus the change from r²SCAN to HSE06 in self-consistent single points, in 126 sites at 520 eV with one mean-value k-point.", "known_error": "With its own structures it did about as well as r²SCAN on those.", "barrier_eV": 1.87}, {"method": "RPA+ on r²SCAN's orbitals", "program": "dft", "how": "r²SCAN's value, plus the change from r²SCAN to exact exchange with random-phase correlation and a local short-range correction, evaluated once on r²SCAN's orbitals. That is for the whole cell of 126 sites at 500 eV, without the cores' correlation, at the one k-point (½, ½, 0).", "known_error": "It wasn't checked on this sort of defect, and was no nearer than r²SCAN to other guests' measured barriers. Another k-point moved its change by up to 0.24 eV in a test with a small gap, and by 0.03 or less in four others.", "barrier_eV": 1.67, "each_run_with_its_scf": ["21.0 minutes on 32 vCPUs, with 24 GiB", "24.2 minutes on 32 vCPUs, with 25 GiB"]}, {"method": "RPA+ on HSE06's orbitals", "program": "dft", "how": "HSE06's value, plus the change from HSE06 to exact exchange with random-phase correlation and a local short-range correction, evaluated once on HSE06's orbitals. That is for the whole cell of 126 sites at 500 eV, without the cores' correlation, at the one k-point (½, ½, 0).", "known_error": "It wasn't checked on this sort of defect, and was no nearer than r²SCAN to other guests' measured barriers. Other k-points moved its change by up to 0.05 eV in five hops in Si and Ge.", "barrier_eV": 1.68, "each_run_with_its_scf": ["30.5 minutes on 32 vCPUs, with 31 GiB", "29.1 minutes on 32 vCPUs, with 32 GiB"]}, {"method": "CCSD(T) embedded in RPA+", "program": "dft", "how": "The value in RPA+ on HSE06's orbitals, plus the change when coupled cluster with singles, doubles and perturbative triples replaces it for 62 electrons on and around 1 C, 7 N and 6 Si, in the same cell and at the same k-point. It keeps about 8 to 11 virtual natural orbitals for each occupied one, with an MP2 correction for more. The rest of the crystal stays in RPA+.", "known_error": "It wasn't checked on this sort of defect, and was no nearer than r²SCAN to other guests' measured barriers. A larger region or more virtual orbitals moved it by up to 0.03 eV in five simple closed-shell hops.", "barrier_eV": 1.72, "each_run_with_its_scf_and_rpa": ["72.5 minutes on 32 vCPUs, with 39 GiB", "73.1 minutes on 32 vCPUs, with 39 GiB"]}], "warnings_in_those_runs": {"correlation_precision": "With these settings, the correlated method runs partly below double precision."}, "structures": {"about": "r²SCAN's places in the smaller cell, in Å, of the atoms near the change, at the minimum and then at the saddle, where like atoms are paired by nearness. The saddle needn't lie beside the minimum, so the arrows needn't show a single hop, and an atom's periodic image may be nearer to the guest than the place that is shown. A star marks CCSD(T)'s region.", "unit_cell_ang": [[7.605, 0.0, 0.0], [-3.803, 6.587, 0.0], [0.0, 0.0, 2.906]], "supercell_ang": [[0.0, 0.0, 8.717], [0.0, 13.173, 0.0], [-11.408, -6.587, 0.0]], "atoms": ["C* 0.00 0.00 0.00 → 0.31 1.08 0.73", "N* 0.87 1.21 0.00 → -0.35 -0.60 -0.13", "Si* 0.68 -0.76 -1.51 → 0.61 -0.79 -1.50", "Si* -1.78 0.54 0.00 → -1.68 0.55 0.05", "Si* 0.11 2.83 0.00 → -0.02 2.74 0.02", "Si* 0.68 -0.76 1.51 → 0.63 -0.57 1.44", "Si* 2.21 1.65 1.34 → 2.28 1.62 1.40", "Si* 2.21 1.65 -1.34 → 2.36 1.69 -1.45", "N* 0.98 2.89 1.59 → 0.97 2.79 1.58", "N* 0.98 2.88 -1.59 → 0.86 2.53 -1.52", "N* 2.26 -0.11 1.59 → 2.32 -0.12 1.58", "N* 2.26 -0.11 -1.59 → 2.18 -0.05 -1.44", "N* -1.58 2.24 0.00 → -1.71 2.28 -0.13", "N* 3.24 2.13 0.00 → 3.20 2.15 -0.01", "N 0.79 -2.48 -1.46 → 0.89 -2.49 -1.49", "N 0.79 -2.48 1.46 → 0.84 -2.40 1.45", "N -2.60 -0.02 -1.45 → -2.61 0.04 -1.43", "N -0.22 -0.27 2.92 → -0.25 -0.36 2.97", "N -0.22 -0.26 -2.92 → -0.24 -0.28 -2.92", "N -2.60 -0.02 1.45 → -2.60 0.02 1.46", "Si 0.01 2.99 2.93 → 0.00 2.96 2.95", "Si 0.82 -3.40 0.00 → 0.84 -3.35 0.02", "Si -1.77 0.49 2.90 → -1.75 0.48 2.90", "N -1.57 2.21 2.90 → -1.57 2.22 2.90"]}, "run_times": ["r²SCAN single point, in the DFT code, 2 runs (127 atoms): 9 to 11 s each on 16 vCPUs (AMD EPYC).", "HSE06 single point, in the DFT code, 2 runs (127 atoms): 51 to 63 s each on 16 vCPUs (AMD EPYC).", "RPA+ single point on r²SCAN's orbitals, in the DFT code, 2 runs (127 atoms): 1,263 to 1,452 s each on 32 vCPUs (AMD EPYC).", "RPA+ single point on HSE06's orbitals, in the DFT code, 2 runs (127 atoms): 1,748 to 1,832 s each on 32 vCPUs (AMD EPYC).", "CCSD(T) within RPA+ single point on HSE06's orbitals, in the DFT code, 2 runs (127 atoms): 4,349 to 4,389 s each on 32 vCPUs (AMD EPYC)."]}